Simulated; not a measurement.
{"formula": "CuC2N3", "space_group": "Cmcm", "property": "electric field gradients and quadrupole couplings", "method": {"name": "r²SCAN+rVV10", "program": "dft", "known_error": "In our tests on 74 crystals, 83 quadrupole couplings of various elements lay typically 10% from the measured ones, and within 25% four times in five, though small ones can be far off."}, "notes": ["The gradients are for atoms at rest. Vzz is the tensor's principal value of largest size. A coupling is the size of eQVzz/h, for the isotope's tabulated quadrupole moment Q (Stone, IAEA, INDC(NDS)-0833, 2021). A site's number counts its element's sites in the structure's order.", "The remaining notes are on the crystal's structure and ground state.", "The gap in r²SCAN+rVV10 is typically 20 to 30% too narrow, by our tests."], "values": {"sites": {"Cu": {"Vzz_1e21_V_per_m2": -12.5, "asymmetry": 0.01, "Vzz_axis": "towards a neighbouring N", "isotope": "63Cu", "quadrupole_coupling_size_MHz": 66.3, "highest_NQR_line_MHz": 33.1}, "C": {"Vzz_1e21_V_per_m2": -2.48, "asymmetry": 0.21}, "N1": {"Vzz_1e21_V_per_m2": 7.89, "asymmetry": 0.38, "isotope": "14N", "quadrupole_coupling_size_MHz": 3.9, "highest_NQR_line_MHz": 3.29}, "N2": {"Vzz_1e21_V_per_m2": 1.75, "asymmetry": 0.39, "isotope": "14N", "quadrupole_coupling_size_MHz": 0.864, "highest_NQR_line_MHz": 0.732}}}, "structure": {"cell": {"a": 3.37, "b": 5.791, "c": 15.611}, "sites": [["Cu", "4a", 0, 0, 0], ["C", "8f", 0, 0.1842, 0.1767], ["N", "4c", 0, 0.2846, 0.25], ["N", "8f", 0, 0.1196, 0.1059]], "relaxed_in": "r²SCAN+rVV10", "starting_structure": "a calculated one from the Materials Cloud three-dimensional crystals database, as copied in the data set Massive Atomic Diversity"}, "ground_state": {"method": "r²SCAN+rVV10", "program": "dft", "energy_above_hull_meV_per_atom": 346, "magnetic_order": "none"}, "notes_on_the_results": {"notes": ["By Löwdin's projections, Cu's d orbitals hold 9.66 electrons, and dxy + dx²−y² − (dxz + dyz)/2 − dz² is +0.27, with z along the axis of Vzz. These counts move charge from anions to cations, so they compare only between sites with like neighbours, and to about 0.03 electron. A positive imbalance makes Vzz more positive, but uneven p orbitals, which aren't counted, often outweigh it."]}, "run_times": {"this_property": ["r²SCAN+rVV10 single point with electric field gradients (12 atoms, 288 k-points): 20 s on 4 vCPUs (Intel Xeon).", "r²SCAN+rVV10 single point (12 atoms, 288 k-points): 37 s on 4 vCPUs (Intel Xeon).", "Together these used 3.8 vCPU-minutes."]}}